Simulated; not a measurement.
{"material": "amorphous Hf₅₁Ba₁₇Al₁₆Ta₁₆ oxide", "family": "amorphous high-κ oxides", "design": {"base": "Hf", "second": "Ba", "second_percent": 17, "third": "Al", "third_percent": 16, "fourth": "Ta", "fourth_percent": 16, "nitrogen": 0}, "nominal_atomic_percent": {"Al": 5.65, "Ba": 6.01, "Hf": 18.02, "O": 64.66, "Ta": 5.65}, "method": "The learned potential PET-MAD-S 1.6 cooled 6 melts of about 100 atoms (starting temperature 4400 to 4500 K) at 96 to 99 K/ps, with its pressure corrected to DFT's, to 45% of their starting temperature, and then to 300 K in a few ps. r²SCAN+rVV10 then relaxed each glass's atoms and volume at 0 K. Springs kept the hot anions from pairing. So fast a quench leaves more disorder than a real glass has, and the composition may really crystallise or unmix. VASP then calculated the cells in r²SCAN+rVV10 at one k-point, without spin. A cell counts as relaxed if no force is over 0.15 eV/Å. A learned potential proposes how the ions follow a strain or a field, and directions in which it slides are pinned. That can leave one cell's modulus a fifth too high. The moduli are Voigt's averages, an upper bound. Neighbours are counted within 1.32 times the cation's usual distance to its three nearest anions, and their means are over the cations. The mean bond length averages each kind of bond's median. The formation energy is from the elements' crystals and molecules, whose runs had their own cutoff and k-meshes, with no correction. The electrons' responses are plain r²SCAN's. The spectrum is of independent electrons on a finer mesh, with the empty bands raised by HSE06's shift. Tauc's line is fitted where α is 30,000 to 200,000 per cm, and no gap is given where it ends well below the cells' lowest transitions. The index is at 633 nm, from ε∞ in a finite field, with that spectrum's dispersion.", "check_against_measurements": {"summary": "Against measurements on dense films and bulk glasses of oxides and oxynitrides, this method's mean error, and its root-mean-square error in a change, were: density 1% low and 5% (45 cases); Young's modulus 18% low and 21% (29 cases); index 1% high and 3% (34 cases); dielectric constant κ 3% low and 37% (76 cases); Tauc gap 13% low and 23% (31 cases, and 1 with no value). Over amorphous materials of all sorts, they were 1% high and 2% for 50 bond lengths, and 1% high and 13% for 53 coordination numbers. No formation energy or thermal conductivity was compared.", "properties": {"density": {"bar": "met", "least_change_taken_as_resolved": "12%"}, "Young's modulus": {"bar": "missed, with an error in a change of 21% (23% among films), against a bar of 11% and 64% for predicting no change", "least_change_taken_as_resolved": "26%"}, "refractive index": {"bar": "missed, with an error in a change of 4.1% among films, against a bar of 3.5% and 19% for predicting no change", "least_change_taken_as_resolved": "7%"}, "dielectric constant κ": {"bar": "missed, with an error in a change of 37% (45% among films), against a bar of 15% and 90% for predicting no change", "least_change_taken_as_resolved": "57%"}, "Tauc gap": {"bar": "missed, with an error in a change of 23%, against a bar of 9% and 39% for predicting no change", "least_change_taken_as_resolved": "26%"}, "mean bond length": {"bar": "missed, with an error in a change of 2.7% among films, against a bar of 2% and 22% for predicting no change", "least_change_taken_as_resolved": "4%"}, "mean coordination number": {"bar": "missed, with an error in a change of 13% (15% among films), against a bar of 10% and 69% for predicting no change", "least_change_taken_as_resolved": "17%"}}}, "density_g_per_cm3": {"mean": 7.553, "standard_error": 0.064, "cells": 6}, "youngs_modulus_gpa": {"mean": 109.362, "standard_error": 4.503, "cells": 6}, "refractive_index": {"mean": 1.965, "standard_error": 0.009, "cells": 4}, "static_dielectric_constant": {"mean": 15.267, "standard_error": 0.725, "cells": 4}, "tauc_gap_ev": {"mean": 5.225, "standard_error": 0.098, "cells": 4}, "mean_coordination": {"mean": 6.255, "standard_error": 0.098, "cells": 6}, "mean_bond_length_angstrom": {"mean": 2.214, "standard_error": 0.013, "cells": 6}, "formation_energy_ev_per_atom": {"mean": -3.484, "standard_error": 0.01, "cells": 6}, "reuss_lower_bound_on_youngs_modulus_gpa": 100.412, "neighbours": {"Al": {"O": {"number": 4.559, "median_distance_angstrom": 1.807}}, "Ba": {"O": {"number": 8.389, "median_distance_angstrom": 2.831}}, "Hf": {"O": {"number": 6.259, "median_distance_angstrom": 2.102}}, "O": {"Al": {"number": 0.399, "median_distance_angstrom": 1.807}, "Ba": {"number": 0.778, "median_distance_angstrom": 2.831}, "Hf": {"number": 1.742, "median_distance_angstrom": 2.102}, "Ta": {"number": 0.497, "median_distance_angstrom": 1.966}}, "Ta": {"O": {"number": 5.676, "median_distance_angstrom": 1.966}}}, "spectrum": {"note": "Near and below the gap it includes the defect states that so fast a quench leaves.", "photon_energy_ev": [4.2, 4.7, 5.2, 5.7, 6.2, 6.7, 7.2, 7.7, 8.2], "epsilon_2": [0.002, 0.002, 0.029, 0.263, 0.998, 2.14, 3.179, 3.954, 4.291]}, "notes_on_the_results": {"remarks": ["HSE06's highest filled and lowest empty levels at Γ, which may be a defect's, lie 5.06, 5.22, 4.28, 5.10 eV apart in the cells. It puts the six levels on each side of the gap 1.09 eV further apart, on average, than r²SCAN does.", "Tauc's line is fitted to the cells' mean r²SCAN spectrum of independent electrons, raised by that much, where α is 30,000 to 200,000 cm⁻¹. α first reaches 10,000 cm⁻¹ at 5.35 eV and 100,000 cm⁻¹ at 6.10 eV.", "The cells' own indices are 1.973, 1.981, 1.939, 1.967, and those cells' mean density is 7.545 g/cm³."]}, "run_times": ["melt and quench on the learned potential PET-MAD-S 1.6 (with VASP's single points, to correct its pressure), 6 runs (96 to 102 atoms): 6,285 to 9,262 s each on 4 vCPUs (AMD EPYC).", "r²SCAN+rVV10 relaxation in VASP, 6 runs (96 to 102 atoms): 331 to 1,848 s each on 16 vCPUs (AMD EPYC, Intel Xeon).", "r²SCAN response to a field in VASP, 4 runs (96 to 102 atoms): 1,031 to 2,199 s each on 16 vCPUs (AMD EPYC, Intel Xeon).", "r²SCAN+rVV10 force constants in VASP, 4 runs (96 to 102 atoms): 331 to 863 s each on 16 vCPUs (AMD EPYC).", "r²SCAN+rVV10 elastic constants in VASP, 6 runs (96 to 102 atoms): 909 to 2,317 s each on 16 vCPUs (AMD EPYC, Intel Xeon).", "HSE06 levels in VASP, 4 runs (96 to 102 atoms): 159 to 430 s each on 16 vCPUs (AMD EPYC, Intel Xeon).", "r²SCAN optical spectrum in VASP, 4 runs (96 to 102 atoms): 336 to 845 s each on 16 vCPUs (AMD EPYC)."]}